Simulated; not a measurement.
{"formula": "C11H16Cu3N6OS3", "space_group": "P-1", "property": "magnetic ground state among collinear orders", "method": {"name": "r²SCAN+rVV10", "program": "dft", "known_error": "On insulators without a U in our tests, it told rightly whether a magnet has a net moment or is an antiferromagnet in 124 of 135, missed measured ordered moments by 0.4 μB on average, and gave an order to 9 of 22 that really have none. Its competing phases and elements may have used any of our builds. Put on one zero, their energies agreed within 0.13 meV per atom in nine of ten, but about one magnetic run in fifty ended in another state."}, "notes": ["The moments are spins alone, and a site's is that within a sphere whose radius is about 0.4 of its atom's shortest bond.", "A label such as Cu1 counts that element's sites, in the structure's order.", "r²SCAN binds monovalent Cu in oxides too weakly against divalent Cu and the metal, by about 0.1 eV for each Cu atom in our test against measurement. So it makes Cu₂O unstable against CuO and Cu, though the real one is stable.", "Without a U, the gap in r²SCAN+rVV10 of a compound with moments on an open d shell can be several times too narrow."], "caution": "Some of these results are doubtful; see the notes after them.", "values": {"magnetic_order": "antiferromagnetic", "kind_of_order_is_decided_in_this_method": true, "net_moment_μB_per_formula_unit": 0.0, "site_moments_μB": {"Cu1": [0.52, -0.52], "O": [0.04, -0.04], "N1": [0.05, -0.05], "N2": [0.05, -0.05], "N3": [0.07, -0.07]}, "list_of_orders": [{"order": "spins opposed in all of the Cu1–Cu1 pairs at 3.64 Å, none at 7.06 Å, none at 8.21 Å and all at 9.94 Å", "energy_meV_per_magnetic_atom": -73}, {"order": "spins opposed in all of the Cu1–Cu1 pairs at 3.64 Å, all at 7.06 Å, none at 8.21 Å and all at 9.94 Å", "energy_meV_per_magnetic_atom": -73}, {"order": "the ground state's order (spins opposed in all of the Cu1–Cu1 pairs at 3.64 Å, all at 7.06 Å, all at 8.21 Å and all at 9.94 Å)", "energy_meV_per_magnetic_atom": -73}, {"order": "spins opposed in all of the Cu1–Cu1 pairs at 3.64 Å, all at 7.06 Å, all at 8.21 Å and none at 9.94 Å", "energy_meV_per_magnetic_atom": -73}, {"order": "parallel spins", "energy_meV_per_magnetic_atom": 0}]}, "structure": {"cell": {"a": 9.746, "b": 9.982, "c": 10.398, "alpha": 96.26, "beta": 102.42, "gamma": 114.22}, "sites": [["Cu", "2i", 0.0893, 0.2016, 0.0628], ["Cu", "2i", 0.3576, 0.8896, 0.4517], ["Cu", "2i", 0.3958, 0.0741, 0.9902], ["C", "2i", 0.0427, 0.1028, 0.6472], ["C", "2i", 0.0891, 0.1686, 0.7933], ["C", "2i", 0.0945, 0.3507, 0.3289], ["C", "2i", 0.187, 0.3273, 0.8563], ["C", "2i", 0.2225, 0.5116, 0.19], ["C", "2i", 0.2354, 0.8482, 0.1485], ["C", "2i", 0.2702, 0.4331, 0.7776], ["C", "2i", 0.2879, 0.5135, 0.0695], ["C", "2i", 0.3415, 0.3693, 0.3063], ["C", "2i", 0.4, 0.1215, 0.7097], ["C", "2i", 0.3953, 0.7897, 0.7259], ["O", "2i", 0.0527, 0.0573, 0.1733], ["N", "2i", 0.0422, 0.0841, 0.8781], ["N", "2i", 0.1934, 0.3656, 0.9809], ["N", "2i", 0.1935, 0.3704, 0.2374], ["N", "2i", 0.2586, 0.8551, 0.2647], ["N", "2i", 0.3953, 0.1144, 0.8205], ["N", "2i", 0.4881, 0.8285, 0.8321], ["H", "2i", 0.0145, 0.6473, 0.7215], ["H", "2i", 0.0853, 0.9512, 0.3931], ["H", "2i", 0.0815, 0.0156, 0.631], ["H", "2i", 0.0929, 0.1872, 0.5909], ["H", "2i", 0.0668, 0.2418, 0.3554], ["H", "2i", 0.1092, 0.514, 0.1585], ["H", "2i", 0.1554, 0.4409, 0.4206], ["H", "2i", 0.1864, 0.453, 0.7031], ["H", "2i", 0.2829, 0.604, 0.0209], ["H", "2i", 0.3006, 0.6097, 0.2726], ["H", "2i", 0.3272, 0.3844, 0.7206], ["H", "2i", 0.3566, 0.5418, 0.842], ["H", "2i", 0.3146, 0.2631, 0.3379], ["H", "2i", 0.4115, 0.5356, 0.1008], ["H", "2i", 0.4064, 0.4634, 0.395], ["H", "2i", 0.4135, 0.3778, 0.238], ["S", "2i", 0.201, 0.8395, 0.9851], ["S", "2i", 0.2596, 0.7258, 0.5806], ["S", "2i", 0.4053, 0.1329, 0.5543]], "relaxed_in": "r²SCAN+rVV10", "starting_structure": "a measured one from the Crystallography Open Database"}, "ground_state": {"method": "r²SCAN+rVV10", "program": "dft", "energy_above_hull_meV_per_atom": 258}, "notes_on_the_results": {"notes": ["By their coarse meshes of k-points, the list's energies can be several meV off.", "Its volume ends 6% smaller than in the measured structure from which it began. The calculation leaves out thermal and zero-point expansion.", "Spins are opposed in all of the Cu1–Cu1 pairs at 3.61 Å. The spins form alternating (010) layers, 3.6 to 5.3 Å apart.", "This is the lowest state found from 17 collinear starts. The list's distances and energies, per magnetic atom, are from rougher runs with fewer k-points, on the structure relaxed from parallel spins. With the two compared states relaxed and with the full k-points, this state lies 79 meV per magnetic atom below parallel spins. The list leaves out further states, from −73 up. The atoms that count as magnetic here are 1/3 of the Cu."]}}